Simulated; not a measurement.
{"property": "core-level binding energies and their shifts (XPS)", "surface": "α-cristobalite SiO₂(101) with 4.9 single silanols per nm²", "species": "imidazole (imidazole), adsorbed whole. No atom of it is within bonding distance of the surface. It donates 1 hydrogen bond and accepts 1 hydrogen bond.", "structure_from": "r²SCAN+rVV10 in our DFT code relaxed it, after a search with a learned potential. It's the lowest structure found in which the adsorbate stays whole, and its reactions, which may lead lower, weren't searched for. In that functional it lies at -1.08 eV from the clean slab and the free adsorbate.", "series": ["Core levels after adsorption of aromatic rings on α-cristobalite SiO₂(101) with 4.9 single silanols per nm², changing the ring", "Core levels after adsorption of imidazole on hydroxylated crystalline oxides, changing the oxide", "Core levels after adsorption of imidazole on the metals, nitrides and oxides that meet in selective deposition, changing the surface"], "slab": "The slab was cut from the bulk crystal, with two sheets of tetrahedra. Its lowest layers are held at the bulk's places, and their cut bonds are capped with H. Its top was annealed with the learned potential PET-MAD-S 1.6, and r²SCAN+rVV10 then chose among several forms. Here its cell has 64 O, 32 Si, 20 H, 3 C and 2 N in all, on 1.63 nm², which makes 0.61 of the added species per nm².", "definition": "A binding energy is the energy that takes one electron out of that atom's core shell, with the other electrons relaxed and the nuclei held, as in the main line of an X-ray photoelectron spectrum (XPS). It counts from the clean face's vacuum level, with the substrate's own lines held where they are on the clean face, as spectra are aligned in practice. A measured spectrum counts from the sample's Fermi level, and so lies several eV lower, so it's the distances between the lines here, the substrate's included, that compare with one. A shift is this line less the other, so that a positive one is a higher binding energy. Its initial-state part is the change in the depth of the shell's Kohn–Sham level without a hole, and its final-state part is the rest, which is negative where the hole is better screened. Satellites, multiplets and vibrations are left out.", "method": "Plane-wave PAW DFT in VASP 6.6.1, in r²SCAN, HSE06 and PBEsol, all on that one structure, with a cutoff of 450 eV, real-space projectors, Gaussian smearing of 0.05 eV, the Γ point, and the Coulomb kernel cut off across the vacuum. The PAW files are O, Si_GW, H, C and N_GW. Each energy is the difference of two self-consistent total energies, with and without the hole (ΔSCF). The hole is spherical and has no spin, and the rest of the core is frozen. The runs have no spin. The electron leaves the slab. Our own classical correction turns the thin slab, with a hole in every cell, into a thick solid with one hole. It treats the hole as a charge in a layered dielectric (after Komsa and Pasquarello, Phys. Rev. Lett. 110, 095505, 2013), whose permittivity is the slab's own answer to a field in r²SCAN. With a hole the bands' fillings are held, with few or no empty bands, so VASP's warnings of too few bands and of their order are expected. The energy is minimised until a step gains under 3 meV, or for at most 16 steps (twice, if those still gain over 30), in PBEsol from the ground state's orbitals, and then in each other functional from the last one's. That aims at the state which grows out of the ground state, though where the hole pulls an empty level down, electrons can drift into it. Charges are Bader's, from critic2, and count the hole's own. They're only a rough guide to a shift, since a hole makes its atom's basin swell, and the border between two atoms of one element moves easily. So a species' gain of Bader electrons overstates what the hole draws from the slab, most of all where its atom is bonded to the surface. A bond here is a distance within about 0.4 Å of the sum of two covalent radii.", "scale": "The calculation gives only differences, so each functional is made to match one measured line of each element, which no shift depends on: N 1s at 405.52 eV in NH3 gas (as given by Jana and Herbert, 2023); C 1s at 290.84 eV in CH4 gas (as given by Wang and Chong, 2025); O 1s at 539.9 eV in H2O gas (as given by Ozaki et al., 2016); Si 2p3/2 at 107.1 eV in SiH4 gas (our estimate from the 107.3 eV that Ozaki et al., 2016 give for Si 2p, which we take for the doublet's centre).", "known_errors": "Our lab check was on OH, water and small molecules on oxides, half of them on TiO₂. r²SCAN missed 14 measured shifts between two lines of one element in one sample by 0.30 eV on average, or 11% of their mean size (HSE06 by 0.31 eV and PBEsol by 0.29 eV), and by 1.1 at most, and had the right sign in 14 of the 14 of 0.2 eV or more. It missed 4 distances between lines of unlike elements by 0.34 eV on average, or 0.16% (HSE06 by 0.26 eV and PBEsol by 0.53 eV), and by 0.5 at most. That met our own marks. It had no case like this one, with such a species on this sort of substrate, so these values' errors may be larger. On the molecules by which we chose the PAW files, r²SCAN's shifts differed on average from those of all-electron PySCF, whose whole core relaxes, by 0.04 eV for N (1%; 8 molecules; 0.02 eV in the final-state part alone), 0.05 eV for C (1%; 10 molecules; 0.03 eV in the final-state part alone), 0.03 eV for O (2%; 8 molecules; 0.05 eV in the final-state part alone) and 0.18 eV for Si (7%; 6 molecules; 0.11 eV in the final-state part alone). In tests on a few insulators and semiconductors, a line moved by 0.03 eV on average and 0.16 at most with the holes twice as far apart, at the same coverage (21 holes, in PBEsol); by 0.03 eV on average and 0.10 at most with a thicker slab (9 holes, in PBEsol); by 0.01 eV on average and 0.08 at most with a finer k-mesh (15 holes, in PBEsol); by 0.03 eV on average and 0.13 at most with a cutoff of 600 eV and exact projectors (9 holes, in r²SCAN). Between our thin slabs of one compound, the distance of the substrate's own lines from each other varies by up to about 0.4 eV (0.7 in SrTiO₃). No shift of a surface species from a free molecule was checked against measurements, and such a one also has the error of the face's vacuum level. The lines are for this coverage, and include the field of the species in the other cells. In three PBEsol tests outside metals, a quarter of the coverage moved a line by 0.14 to 0.37 eV, or 14 to 27% of the species' change to the vacuum level. A line also depends on its structure: bonds 0.02 Å shorter moved one molecule's Hf 4f by 0.22 eV.", "substrate": {"about": "Its own lines are of a hole on one atom near the clean slab's middle, which is only 4 Å under its outermost atoms, moved by their initial-state shifts to the mean of that element's atoms there.", "binding_energy_eV": {"Si 2p3/2": {"r²SCAN": 108.64, "HSE06": 108.69, "PBEsol": 108.4}, "O 1s": {"r²SCAN": 537.97, "HSE06": 537.95, "PBEsol": 537.94}}, "electronic_permittivity_in_the_slab's_middle_in_r²SCAN": 2.2, "change_of_the_vacuum_level_from_the_clean_face's_in_r²SCAN_eV": -0.17}, "lines": [{"line": "N 1s", "atom": "N1", "which_is": "N in imidazole (which has no bond to the surface), bonded to 2 C", "atoms_like_it_with_itself": 1, "bond_lengths_ang": {"C": [1.32, 1.38]}, "hydrogen_bonds": ["accepted from O, 1.59 Å from the H"], "height_over_the_clean_face's_outermost_heavy_atom_ang": 1.4, "binding_energy_eV": {"r²SCAN": 404.59, "HSE06": 404.63, "PBEsol": 404.67}, "shifts": [{"from": "free imidazole's N bonded to 2 C", "eV": {"r²SCAN": 0.26, "HSE06": 0.25, "PBEsol": 0.22}, "initial-state_part_in_r²SCAN_eV": 1.13, "final-state_part_in_r²SCAN_eV": -0.87}], "in_r²SCAN": {"bader_charge_without_and_with_the_hole_e": [-1.31, -1.15], "species'_gain_of_bader_electrons_with_the_hole": 0.11, "correction_for_the_hole's_images_already_included_eV": 2.21}}, {"line": "C 1s", "atom": "C2", "which_is": "C in imidazole (which has no bond to the surface), bonded to H and 2 N", "atoms_like_it_with_itself": 1, "bond_lengths_ang": {"H": [1.08], "N": [1.32, 1.35]}, "height_over_the_clean_face's_outermost_heavy_atom_ang": 1.3, "binding_energy_eV": {"r²SCAN": 291.83, "HSE06": 291.91, "PBEsol": 291.81}, "shifts": [{"from": "free imidazole's C bonded to H and 2 N", "eV": {"r²SCAN": -0.09, "HSE06": -0.09, "PBEsol": -0.14}, "initial-state_part_in_r²SCAN_eV": 0.73, "final-state_part_in_r²SCAN_eV": -0.82}], "in_r²SCAN": {"bader_charge_without_and_with_the_hole_e": [1.08, -0.2], "species'_gain_of_bader_electrons_with_the_hole": 0.09, "correction_for_the_hole's_images_already_included_eV": 2.21}}, {"line": "N 1s", "atom": "N3", "which_is": "N in imidazole (which has no bond to the surface), bonded to H and 2 C", "atoms_like_it_with_itself": 1, "bond_lengths_ang": {"H": [1.02], "C": [1.35, 1.37]}, "hydrogen_bonds": ["donated to O, 1.95 Å from the H"], "height_over_the_clean_face's_outermost_heavy_atom_ang": 1.5, "binding_energy_eV": {"r²SCAN": 406.26, "HSE06": 406.29, "PBEsol": 406.26}, "shifts": [{"from": "free imidazole's N bonded to H and 2 C", "eV": {"r²SCAN": -0.48, "HSE06": -0.48, "PBEsol": -0.53}, "initial-state_part_in_r²SCAN_eV": 0.34, "final-state_part_in_r²SCAN_eV": -0.82}], "in_r²SCAN": {"bader_charge_without_and_with_the_hole_e": [-1.38, -1.28], "species'_gain_of_bader_electrons_with_the_hole": 0.09, "correction_for_the_hole's_images_already_included_eV": 2.21}}, {"line": "C 1s", "atom": "C4", "which_is": "C in imidazole (which has no bond to the surface), bonded to H, C and N", "atoms_like_it_with_itself": 2, "bond_lengths_ang": {"H": [1.08], "C": [1.37], "N": [1.38]}, "height_over_the_clean_face's_outermost_heavy_atom_ang": 1.7, "binding_energy_eV": {"r²SCAN": 290.79, "HSE06": 290.83, "PBEsol": 290.83}, "shifts": [{"from": "free imidazole's C bonded to H, C and N (the one at 290.84 eV in r²SCAN, 1.37 and 1.37 Å from its heavy neighbours)", "eV": {"r²SCAN": -0.05, "HSE06": -0.06, "PBEsol": -0.1}, "initial-state_part_in_r²SCAN_eV": 0.72, "final-state_part_in_r²SCAN_eV": -0.77}], "in_r²SCAN": {"bader_charge_without_and_with_the_hole_e": [0.43, -0.77], "species'_gain_of_bader_electrons_with_the_hole": 0.08, "range_of_the_like_atoms'_initial-state_shifts_from_this_one_eV": [0.0, 0.25], "correction_for_the_hole's_images_already_included_eV": 2.22}}], "agreement_of_the_functionals": {"shifts_whose_sign_they_agree_on": 2, "shifts_whose_sign_they_disagree_on": 0, "other_shifts_within_0.1_eV_of_zero_in_one_or_more": 2, "their_mean_span": "0.05 eV, or 23% of the shifts' mean size"}, "structure": {"about": "In Å, with z along the outward normal. The atoms with lines are numbered, and the rest of the species and the slab's nearest atoms follow.", "cell_ang": [[12.857, 0.0, 0.0], [-2.052, 12.692, 0.0], [0.0, 0.0, 21.0]], "atoms": ["N1 0.00 0.00 0.00", "C2 -1.31 0.07 -0.13", "N3 -1.88 -1.14 0.05", "C4 0.28 -1.32 0.26", "C -0.88 -2.04 0.29", "H 1.29 -1.67 0.39", "H -1.07 -3.09 0.43", "H -2.86 -1.35 -0.14", "H -1.88 0.96 -0.36", "H 0.87 0.92 -0.95", "O -4.41 -1.51 -1.31", "O -0.88 -4.88 -1.41", "O 1.32 1.38 -1.76", "H -5.23 -1.97 -1.12", "O -3.00 0.10 -2.75", "Si -4.27 -0.89 -2.81", "H -0.63 -5.81 -1.35", "O -1.82 2.42 -3.31", "Si -1.94 0.86 -3.71", "Si 1.07 0.63 -3.17", "Si -0.57 -4.13 -2.82", "H -3.33 -4.99 -1.37", "O -0.48 0.23 -3.48", "O 0.71 -3.14 -2.74"]}, "run_times": ["the ground state of a slab in VASP, in PBEsol and then r²SCAN and then HSE06, with its answer to a field (121 atoms): 998 s on 16 vCPUs (AMD EPYC).", "a core hole of a slab in VASP, in PBEsol and then r²SCAN and then HSE06, 4 runs (121 atoms): 630 to 1,470 s each on 16 vCPUs (AMD EPYC)."]}